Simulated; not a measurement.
{"formula": "Cu2MnTe3", "space_group": "P2_1/m", "property": "relaxed structure and formation energy", "method": {"name": "r²SCAN+rVV10", "program": "dft", "known_error": "On layered crystals in our tests, it missed measured formation enthalpies by 0.08 eV per atom and volumes by 1.9% on average. Its competing phases and elements may have used any of our builds. Put on one zero, their energies agreed within 0.13 meV per atom in nine of ten, but about one magnetic run in fifty ended in another state."}, "notes": ["A learned potential took the relaxation's first steps, and DFT finished it. No distortion of lower symmetry was looked for, except any that an order of spins or orbitals brings, so the crystal may be unstable against one.", "The values with spin–orbit coupling rest on a further run, with no atom moved and the spins started along c. All the others leave it out.", "The hull is built from a list of measured and predicted phases of these elements, in the same method. Most of those were relaxed by a learned potential and then loosely by DFT, which in a few left the potential's cell as it was.", "In our tests the cohesive energies of 22 transition metals missed by 0.4 eV per atom on average, and a compound carries its elements' errors in proportion.", "The states at the Fermi level are averaged over about 0.1 eV.", "A label such as Cu1 counts that element's sites, in the structure's order.", "The formation energy is relative to fcc Cu, antiferromagnetic δ-Mn (lower in r²SCAN+rVV10 than its usual form) and trigonal Te.", "Our list of phases has no other structure of this formula, so none was compared.", "r²SCAN+rVV10 can give a metal moments that are too large, or that the real one lacks, and can choose the wrong order."], "structure": {"cell": {"a": 7.477, "b": 3.785, "c": 10.224, "beta": 103.55}, "sites": [["Cu", "2e", 0.0438, 0.25, 0.4275], ["Cu", "2e", 0.5875, 0.25, 0.0809], ["Mn", "2e", 0.2211, 0.25, 0.7048], ["Te", "2e", 0.5827, 0.25, 0.8266], ["Te", "2e", 0.7176, 0.25, 0.4862], ["Te", "2e", 0.9426, 0.25, 0.1676]], "relaxed_in": "r²SCAN+rVV10", "before_relaxation": {"source": "a calculated one from the Alexandria database", "space_group": "P2_1/m", "cell": {"a": 7.727, "b": 3.772, "c": 10.449, "beta": 105.55}, "sites": [["Cu", "2e", 0.0432, 0.25, 0.4301], ["Cu", "2e", 0.5889, 0.25, 0.0811], ["Mn", "2e", 0.2242, 0.25, 0.7062], ["Te", "2e", 0.5776, 0.25, 0.8272], ["Te", "2e", 0.7162, 0.25, 0.4754], ["Te", "2e", 0.9371, 0.25, 0.1729]]}}, "values": {"formation_energy_eV_per_atom": -0.235, "energy_above_hull_meV_per_atom": 15, "cohesive_energy_eV_per_atom": 3.44, "band_gap_eV": 0.0, "states_at_fermi_level_per_eV_per_atom": 0.37, "unenhanced_sommerfeld_coefficient_mJ_per_K2_per_mol_of_atoms": 0.88, "density_g_per_cm3": 6.67, "volume_Å3_per_atom": 23.44, "magnetic_order": "ferromagnetic", "kind_of_order_is_decided_in_this_method": true, "net_moment_μB_per_formula_unit": 3.52, "formation_energy_with_spin_orbit_eV_per_atom": -0.232, "band_gap_with_spin_orbit_eV": 0.0, "states_at_fermi_level_with_spin_orbit_per_eV_per_atom": 0.37, "dimensions_of_bonding": 2, "is_polar": false, "nearest_neighbours_Å": {"Cu–Cu": 2.58, "Cu–Te": 2.58, "Mn–Te": 2.7}, "neighbours": {"Cu1": "2 Cu at 2.58 Å, 4 Te (1 at 2.59, 2 at 2.61 and 1 at 2.64 Å) and 3 Mn (1 at 2.83 and 2 at 2.84 Å) [CuTe₄ tetrahedron, angles 93 to 121°]", "Cu2": "4 Te (2 at 2.58 and 2 at 2.59 Å), 2 Cu at 2.65 Å and 2 Mn at 2.99 Å [CuTe₄ tetrahedron, angles 94 to 118°]", "Mn": "5 Te (1 at 2.70, 2 at 2.74 and 2 at 2.83 Å) and 5 Cu (1 at 2.83, 2 at 2.84 and 2 at 2.99 Å)", "Te1": "3 Cu (2 at 2.58 and 1 at 2.59 Å) and 1 Mn at 2.70 Å", "Te2": "3 Cu (2 at 2.61 and 1 at 2.64 Å) and 2 Mn at 2.83 Å", "Te3": "2 Cu at 2.59 Å and 2 Mn at 2.74 Å"}, "shortest_distances_of_other_pairs_Å": {"Mn–Mn": 3.78}, "lowest_mixture_of_other_formulas": [{"formula": "CuMn2Te4", "space_group": "Fd-3m", "share_of_atoms": 0.583, "formation_energy_eV_per_atom": -0.376, "structure_is_by_analogy": true}, {"formula": "Cu7Te4", "space_group": "P-3m1", "share_of_atoms": 0.229, "formation_energy_eV_per_atom": -0.071, "structure_is_from": "OQMD"}, {"formula": "Cu5Te4", "space_group": "Pmm2", "share_of_atoms": 0.188, "formation_energy_eV_per_atom": -0.076, "structure_is_from": "our own calculations"}], "energy_above_that_mixture_meV_per_atom": 15}, "notes_on_the_results": {"notes": ["Through its 4 Te, Cu1 shares edges with 2 Cu and 3 Mn, and corners with 3 Cu (Cu–Te–Cu 93 to 112°) and 2 Mn. Through its 4 Te, Cu2 shares edges with 2 Cu and 2 Mn, and corners with 3 Cu (Cu–Te–Cu 94 to 112°) and 1 Mn. Through its 5 Te, Mn shares edges with 5 Cu and 2 Mn, and corners with 3 Cu.", "The strongest bonds, judged by their lengths, form layers, and the shortest contact between those is Te–Te at 3.83 Å."]}, "run_times": {"relaxation_and_ground_state": ["The learned potential PET-OMat, first guess at the structure, which DFT may not use (12 atoms): 9 s on 4 vCPUs (AMD EPYC).", "r²SCAN+rVV10 single point, 10 runs (spin-polarised): from 10 s (12 atoms, 36 k-points) to 2.4 min (48 atoms, 48 k-points, light settings) on 16 vCPUs, summing to 7.3 min.", "r²SCAN+rVV10 single point, 5 runs (spin-polarised, light settings): from 29 s (12 atoms, 180 k-points) to 60 s (24 atoms, 84 k-points) on 4 vCPUs (AMD EPYC), summing to 3.5 min.", "r²SCAN+rVV10 single point (24 atoms, 84 k-points, spin-polarised, light settings): 4 s on one H100 GPU.", "r²SCAN+rVV10 relaxation, 4 runs (spin-polarised): from 51 s (12 atoms, 320 k-points, 3 steps) to 89 s (24 atoms, 160 k-points, 4 steps) on 16 vCPUs (AMD EPYC), summing to 4.5 min.", "r²SCAN+rVV10 single point with band energies (12 atoms, 320 k-points, bands at 252 k-points, spin-polarised): 47 s on 16 vCPUs (AMD EPYC).", "r²SCAN+rVV10 single point with density of states (12 atoms, 70 k-points, 560-point k-mesh for the density of states, spin-polarised): 45 s on 16 vCPUs (AMD EPYC).", "r²SCAN+rVV10+SOC single point with density of states (12 atoms, 70 k-points, 560-point k-mesh for the density of states): 8.8 min on 16 vCPUs (AMD EPYC).", "Together these used 6.1 vCPU-hours and 4 s of an H100."]}}